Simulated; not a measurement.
{"series": "Ni(Cp)* → Ni(cyclo[CCHCHCHCH])* + H* (Cp is cyclopentadienyl, C5H5), on the clean faces of conductors", "what_changes": "the face", "about": "These values are gathered from the members' own records, and the series may have further members that aren't given here. A pair of members is compared in the methods that have both. The methods disagree on it if two put it in opposite orders, each by more than any stated margin, and it's otherwise too close to tell if one is within that margin. Signs are counted likewise. A percentage is null where the mean size is within the margin. Agreement between methods doesn't show that they're right.", "quantities": [{"quantity": "the reaction's energy, in eV", "methods_and_checks": ["Plane-wave PAW DFT. rev-vdW-DF2 made the structures and vibrations, from starts that learned potentials proposed, and r²SCAN+rVV10, optB88-vdW and RPBE are single points on those structures. optB88-vdW is close kin to rev-vdW-DF2, so their agreement shows little, and RPBE has no dispersion, so it binds large fragments too weakly. A star marks what is adsorbed. Each fragment is alone in its cell on a clean face, where a film that grows is crowded and rough. Energies are electronic, with no zero-point energy unless they say so. Against 9 binding energies of H, O and small molecules on Ru, Rh and Ir, derived from measurements, the mean absolute error was 0.33 eV (29% of the mean size) in rev-vdW-DF2, 0.49 (43%) in r²SCAN+rVV10, 0.33 (29%) in optB88-vdW and 0.29 (25%) in RPBE. In rev-vdW-DF2, all of them were too strong. RPBE's error is mostly that of NH₃ and two alkanes, which it binds too weakly or not at all. In rev-vdW-DF2, 7 differences between them of over 0.2 eV (0.61 on average) were 25% off, and 100% had the right sign. So rev-vdW-DF2 missed our pass mark (0.2 eV and 25%, with differences under 50% off and 85% right in sign). Trends between faces are barely tested. No measured case had a halogen, a precursor or a large ligand, or was on Mo or a compound. In all 26 whole reactions that were checked against tabulated enthalpies (of metal halides, carbonyls and RuO₄), all four methods put the way from the gaseous precursor to the film too far uphill, by a mean 1.6 to 1.9 eV a molecule (47% to 57% of the mean size). Their spread doesn't show this error, and how it's shared among the steps is unknown."], "members": [{"member": "Ni(111)", "note": "Ni(cyclo[CCHCHCHCH])* has a ring that lies on the slab, and holds its Ni by only one carbon, so it's well on the way to splitting.", "rev-vdW-DF2": 0.02, "r²SCAN+rVV10": 0.0, "optB88-vdW": 0.17, "RPBE": 0.82}, {"member": "NiAl(100)", "rev-vdW-DF2": 0.1, "r²SCAN+rVV10": 0.16, "optB88-vdW": 0.02, "RPBE": 0.47}, {"member": "NiAl(110)", "rev-vdW-DF2": 1.05, "r²SCAN+rVV10": 1.07, "optB88-vdW": 1.09, "RPBE": 1.27}, {"member": "NiSi(010)", "rev-vdW-DF2": 0.23, "r²SCAN+rVV10": 0.13, "optB88-vdW": 0.13, "RPBE": 0.12}, {"member": "NiSi(111)", "rev-vdW-DF2": -0.15, "r²SCAN+rVV10": -0.31, "optB88-vdW": -0.12, "RPBE": -0.04}, {"member": "NiSi₂(111)", "rev-vdW-DF2": 0.12, "r²SCAN+rVV10": -0.03, "optB88-vdW": 0.07, "RPBE": 0.1}, {"member": "Ni₂Al₃(10-11)", "rev-vdW-DF2": 0.26, "r²SCAN+rVV10": 0.27, "optB88-vdW": 0.21, "RPBE": 0.33}, {"member": "δ-Ni₂Si(100)", "note": "Ni(cyclo[CCHCHCHCH])* has a ring that lies on the slab, and holds its Ni by only one carbon, so it's well on the way to splitting.", "rev-vdW-DF2": 0.58, "r²SCAN+rVV10": 0.54, "optB88-vdW": 0.72, "RPBE": 0.68}], "agreement": {"margin": 0.05, "all methods but RPBE": {"on_each_member's_sign": {"agree": 5, "disagree": 0, "too_close_to_tell": 3}, "on_each_pair's_order": {"agree": 21, "disagree": 2, "too_close_to_tell": 5}}, "all methods": {"on_each_member's_sign": {"agree": 4, "disagree": 0, "too_close_to_tell": 4}, "on_each_pair's_order": {"agree": 18, "disagree": 7, "too_close_to_tell": 3}}, "r²SCAN+rVV10 against rev-vdW-DF2": {"on_each_member's_sign": {"agree": 6, "disagree": 0, "too_close_to_tell": 2}, "on_each_pair's_order": {"agree": 24, "disagree": 0, "too_close_to_tell": 4}, "mean_difference": -0.0475, "mean_absolute_difference_as_percent_of_the_mean_size": 22.3, "mean_absolute_difference_in_changes_between_members_as_percent_of_their_mean_size": 23.2}, "optB88-vdW against rev-vdW-DF2": {"on_each_member's_sign": {"agree": 6, "disagree": 0, "too_close_to_tell": 2}, "on_each_pair's_order": {"agree": 22, "disagree": 2, "too_close_to_tell": 4}, "mean_difference": 0.01, "mean_absolute_difference_as_percent_of_the_mean_size": 25.5, "mean_absolute_difference_in_changes_between_members_as_percent_of_their_mean_size": 27.1}, "RPBE against rev-vdW-DF2": {"on_each_member's_sign": {"agree": 6, "disagree": 0, "too_close_to_tell": 2}, "on_each_pair's_order": {"agree": 18, "disagree": 7, "too_close_to_tell": 3}, "mean_difference": 0.193, "mean_absolute_difference_as_percent_of_the_mean_size": 71.7, "mean_absolute_difference_in_changes_between_members_as_percent_of_their_mean_size": 74.5}}}, {"quantity": "the barrier, as the rise from the reactants to the highest of them, the top and the products, in eV", "methods_and_checks": ["Plane-wave PAW DFT. rev-vdW-DF2 made the structures and vibrations, from starts that learned potentials proposed, and r²SCAN+rVV10, optB88-vdW and RPBE are single points on those structures. optB88-vdW is close kin to rev-vdW-DF2, so their agreement shows little, and RPBE has no dispersion, so it binds large fragments too weakly. A star marks what is adsorbed. Each fragment is alone in its cell on a clean face, where a film that grows is crowded and rough. Energies are electronic, with no zero-point energy unless they say so. Against 15 barriers of small molecules on Ru, Rh, Ir and NiAl, derived from measurements (three are those of functionals that match molecular beams, one of them RPBE), the mean absolute error was 0.41 eV (46% of the mean size) in rev-vdW-DF2, 0.50 (55%) in r²SCAN+rVV10, 0.35 (39%) in optB88-vdW and 0.16 (18%) in RPBE. On average rev-vdW-DF2 put the 7 from the gas 0.56 eV (77%) too low, the 5 splittings on the surface 0.29 eV (31%) too low and the 3 recombinations 0.28 eV (22%) too high. In rev-vdW-DF2, 29 differences between them of over 0.2 eV (0.87 on average) were 58% off, and 86% had the right sign. So rev-vdW-DF2 missed our pass mark (0.2 eV and 25%, with differences under 50% off and 85% right in sign). RPBE met it. Trends between faces are barely tested. No measured case had a halogen, a precursor or a large ligand, or was on Mo or a silicide. In all 26 whole reactions that were checked against tabulated enthalpies (of metal halides, carbonyls and RuO₄), all four methods put the way from the gaseous precursor to the film too far uphill, by a mean 1.6 to 1.9 eV a molecule (47% to 57% of the mean size). Their spread doesn't show this error, and how it's shared among the steps is unknown."], "members": [{"member": "Ni(111)", "note": "Ni(cyclo[CCHCHCHCH])* has a ring that lies on the slab, and holds its Ni by only one carbon, so it's well on the way to splitting. ", "rev-vdW-DF2": 0.58, "r²SCAN+rVV10": 0.69, "optB88-vdW": 0.74, "RPBE": 1.38}, {"member": "NiAl(100)", "rev-vdW-DF2": 1.44, "r²SCAN+rVV10": 1.55, "optB88-vdW": 1.47, "RPBE": 1.62}, {"member": "NiAl(110)", "rev-vdW-DF2": 1.9, "r²SCAN+rVV10": 1.9, "optB88-vdW": 1.97, "RPBE": 2.05}, {"member": "NiSi(010)", "rev-vdW-DF2": 1.39, "r²SCAN+rVV10": 1.43, "optB88-vdW": 1.4, "RPBE": 1.37}, {"member": "NiSi(111)", "rev-vdW-DF2": 1.59, "r²SCAN+rVV10": 1.61, "optB88-vdW": 1.62, "RPBE": 1.89}, {"member": "NiSi₂(111)", "rev-vdW-DF2": 1.84, "r²SCAN+rVV10": 1.97, "optB88-vdW": 1.83, "RPBE": 1.77}, {"member": "Ni₂Al₃(10-11)", "rev-vdW-DF2": 1.57, "r²SCAN+rVV10": 1.71, "optB88-vdW": 1.6, "RPBE": 1.71}, {"member": "δ-Ni₂Si(100)", "note": "Ni(cyclo[CCHCHCHCH])* has a ring that lies on the slab, and holds its Ni by only one carbon, so it's well on the way to splitting.", "rev-vdW-DF2": 0.79, "r²SCAN+rVV10": 0.74, "optB88-vdW": 0.96, "RPBE": 0.96}], "agreement": {"margin": 0.05, "all methods but RPBE": {"on_each_member's_sign": {"agree": 8, "disagree": 0}, "on_each_pair's_order": {"agree": 24, "disagree": 1, "too_close_to_tell": 3}}, "all methods": {"on_each_member's_sign": {"agree": 8, "disagree": 0}, "on_each_pair's_order": {"agree": 22, "disagree": 4, "too_close_to_tell": 2}}, "r²SCAN+rVV10 against rev-vdW-DF2": {"on_each_member's_sign": {"agree": 8, "disagree": 0}, "on_each_pair's_order": {"agree": 24, "disagree": 1, "too_close_to_tell": 3}, "mean_difference": 0.0625, "mean_absolute_difference_as_percent_of_the_mean_size": 5.4, "mean_absolute_difference_in_changes_between_members_as_percent_of_their_mean_size": 15.2}, "optB88-vdW against rev-vdW-DF2": {"on_each_member's_sign": {"agree": 8, "disagree": 0}, "on_each_pair's_order": {"agree": 26, "disagree": 0, "too_close_to_tell": 2}, "mean_difference": 0.0613, "mean_absolute_difference_as_percent_of_the_mean_size": 4.6, "mean_absolute_difference_in_changes_between_members_as_percent_of_their_mean_size": 14.0}, "RPBE against rev-vdW-DF2": {"on_each_member's_sign": {"agree": 8, "disagree": 0}, "on_each_pair's_order": {"agree": 23, "disagree": 2, "too_close_to_tell": 3}, "mean_difference": 0.206, "mean_absolute_difference_as_percent_of_the_mean_size": 16.5, "mean_absolute_difference_in_changes_between_members_as_percent_of_their_mean_size": 51.4}}}]}